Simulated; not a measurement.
{"fragment": "SiH2Cl", "formula": "SiH2Cl", "covered_by": "Mo*, 24 in the cell, or 19.4 a nm²", "face": "tetragonal MoSi₂(112)", "about": "Part of a network of reactions for the thermal atomic layer deposition of MoSi2 on itself. The slab was cut from the crystal at rev-vdW-DF2's lattice (a = 3.215, c = 7.867 Å), and is 8.3 Å thick, with its lowest 57% of atoms held and Si outermost. In rev-vdW-DF2 it had the lowest surface energy of 19 endings of 9 low-index faces that aren't polar, each in its smallest cell, at chemical potentials midway between those of the film's equilibria with its two neighbouring solids. In rev-vdW-DF2's tests of this slab with Cl, CO and an adatom, a finer k-mesh than the energies' moved an energy of adsorption by up to 0.02 eV (1.8%), a wider cell (where the site was the same) by 0.03 eV (2.3%), and more held layers by 0.09 eV (7.4%), where the percentages are of those energies' mean size. Its outer atoms shift off their symmetric places, in patterns that lie within 0.02 eV a cell of one another. The film is taken to be this form of the crystal, though it may grow in another, or be amorphous.", "method": "Plane-wave PAW DFT in our DFT code. rev-vdW-DF2 made the structures and vibrations, from starts that learned potentials proposed, and r²SCAN+rVV10, optB88-vdW and RPBE are single points on those structures. optB88-vdW is close kin to rev-vdW-DF2, so their agreement shows little. RPBE has no dispersion, so it binds large fragments too weakly, to the slab and to each other. A star marks what is adsorbed. Energies are electronic, with no zero-point energy unless they say so. PET-MAD ran with D3 dispersion. The slab is Mo24Si60, with its lowest 48 atoms held, in a cell of 1.24 nm² by 27.5 Å, with a dipole correction. Its k-mesh is 2×2 shifted for structures and 3×3 for energies, which are extrapolated from a Gaussian smearing of 0.2 eV. Each energy had a search for lower electronic states. rev-vdW-DF2's also tested for a magnet, and the other methods have spin only where it found one. In a bond or a structure the slab's atoms are marked (s) and the layer's (l), and z is from the slab's highest atom under the layer alone. Atoms count as bonded within 1.22 times the sum of their covalent radii plus 0.1 Å, and hollows of different stacking aren't told apart. Wavenumbers are with the slab held still, so by the reduced mass the stretch of a bond to one of its atoms is too low, by up to about half where that atom is much the lighter. The layer is held still too, so the stretch of a heavy atom's bond to one of its light atoms can be several times too low. The layer serves as the surface. Its atoms stay near their places in the lowest arrangement found in which all touch the slab, and none of the slab's moves by over about 1.8 Å. Each energy is taken against that layer alone. Whatever the equation names is added to the whole layer. Whether such a layer would form, or last at a process's temperature, isn't tested here.", "the_layer_alone_in_rev-vdW-DF2": {"copies_by_their_bonds": {"Mo to 1 Si": 9, "Mo to 2 Mo and 5 Si": 6, "Mo to 1 Mo and 2 Si": 3, "Mo to 1 Mo and 3 Si": 3, "Mo to 2 Si": 3}, "contacts_of_bonding_length_between_copies": {"Mo–Mo": 73}}, "known_errors": ["Against 9 binding energies of H, O and small molecules on Ru, Rh and Ir, derived from measurements, the mean absolute error was 0.33 eV (29% of the mean size) in rev-vdW-DF2, 0.49 (43%) in r²SCAN+rVV10, 0.33 (29%) in optB88-vdW and 0.29 (25%) in RPBE. In rev-vdW-DF2, all of them were too strong. RPBE's error is mostly that of NH₃ and two alkanes, which it binds too weakly or not at all. In rev-vdW-DF2, 7 differences between them of over 0.2 eV (0.61 on average) were 25% off, and 100% had the right sign. So rev-vdW-DF2 missed our pass mark (0.2 eV and 25%, with differences under 50% off and 85% right in sign). Trends between faces are barely tested. No measured case had a halogen, a precursor or a large ligand, or was on Mo or a compound.", "That check is of clean faces. Among spectators only two values were checked, water's binding among O on Ru and CO's barrier to burning among O on Rh (with 0.44 of a layer, against the measured 0.5), and the mean absolute error was 0.18 eV (20% of the mean size) in rev-vdW-DF2, 0.33 (37%) in r²SCAN+rVV10, 0.18 (21%) in optB88-vdW and 0.27 (30%) in RPBE. These are too few for a pass.", "A lower arrangement may exist. A fragment that is no step's reactant has seldom had such a start.", "Of 161 random states and tops on covered faces, a search twice as long from another seed found one lower by over 0.1 eV for 29 (18%), by 1.12 eV at most, and only a higher one for 25. It found one for 1 of the 2 that had none.", "In 14 random cases with no spin in the narrower cells, VASP's r²SCAN+rVV10 gave the saddles' heights over their two ends within 0.008 eV of this program's on average (1.0% of their mean size), and 0.04 eV at worst."], "search": "The learned potential PET-MAD relaxed 40 starts, and then 16 changes to the lowest. Another learned potential relaxed the lowest again, with more starts. DFT relaxed 3 of the proposed structures.", "reaction": "SiH4(g) + HCl(g) → SiH2Cl* + 1.5 H2(g)", "its_energy_eV": {"covered": {"rev-vdW-DF2": -3.24, "r²SCAN+rVV10": -3.56, "optB88-vdW": -3.13, "RPBE": -2.64, "range": "0.92 eV, 29% of their mean size (0.43 eV without RPBE)", "signs": "agree"}}, "in_rev-vdW-DF2": {"bonded": "Si to 4 Mo; H to 1 Mo (×2)", "bonds_to_the_slab_Å": {"Si1–Mo(l)": [2.48, 2.61, 2.64, 3.06], "H2–Mo(l)": [1.88], "H3–Mo(l)": [1.93]}, "own_bonds_Å": {"Si1–H2": 1.67, "Si1–H3": 1.66, "Si1–Cl4": 2.1}, "bader_charge_e": -0.64, "bader_charges_e": {"Si1": 1.27, "H2": -0.58, "H3": -0.59, "Cl4": -0.75}, "work_function_eV": {"the_layer_alone": 4.26, "with_it": 4.72}, "wavenumbers_cm-1": "59 73 137 242 261 497 510 568 1161 1226 1332 1404", "structure_Å": "Si1 0.00 0.00 3.97; H2 -1.65 -0.19 4.12; H3 0.05 1.66 4.13; Cl4 0.37 -0.42 5.99; Mo(l) 1.46 -0.63 2.06; Mo(l) 0.90 1.95 2.43; Mo(l) -0.95 0.92 1.20; Mo(l) -1.84 -1.11 2.49"}, "notes": ["So that value says nothing of the layer's effect, and isn't given."], "doubts": ["Some of these results are doubtful; see the notes after them."], "notes_on_the_results": {"doubts": ["In rev-vdW-DF2 1 of 3 starts of SiH2Cl* didn't stay as they were. The lowest of those became Cl* + 2 H* + Si*, 2.16 eV below the given state, which may be short-lived."]}, "run_times": ["a search for a fragment's layers with the learned potential PET-MAD (112 atoms): 2,851 s on 16 vCPUs (AMD EPYC).", "anneals by molecular dynamics, and relaxations with a learned potential, and not DFT (108 atoms): 99 s on one shared H100.", "relaxations with a learned potential, and not DFT, 2 runs (108 to 112 atoms): 1 to 19 s each on one shared H100.", "rev-vdW-DF2 relaxation of a slab in our DFT code, 8 runs (108 to 112 atoms): 120 to 399 s each on 16 vCPUs (AMD EPYC, Intel Xeon).", "rev-vdW-DF2 single point on a slab in our DFT code, with a search for lower electronic states, 5 runs (108 to 112 atoms): 69 to 517 s each on 16 vCPUs (AMD EPYC, Intel Xeon).", "a search for a fragment's poses with the learned potential PET-MAD (112 atoms): 755 s on 16 vCPUs (Intel Xeon).", "r²SCAN+rVV10 single point on a slab in our DFT code, with a search for lower electronic states, 2 runs (108 to 112 atoms): 236 to 256 s each on 16 vCPUs (AMD EPYC).", "optB88-vdW single point on a slab in our DFT code, with a search for lower electronic states, 2 runs (108 to 112 atoms): 133 to 135 s each on 16 vCPUs (AMD EPYC, Intel Xeon).", "RPBE single point on a slab in our DFT code, with a search for lower electronic states, 2 runs (108 to 112 atoms): 46 to 173 s each on 16 vCPUs (AMD EPYC, Intel Xeon).", "rev-vdW-DF2 force constants of an adsorbate by finite differences in our DFT code (112 atoms): 431 s on 16 vCPUs (AMD EPYC)."]}